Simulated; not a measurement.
{"formula": "NaTl2IrCl6", "space_group": "Fm-3m", "property": "Mössbauer parameters", "of": {"nucleus": "193Ir"}, "method": {"name": "r²SCAN+rVV10", "program": "dft", "known_error": "In our tests its isomer shifts missed 7 measured ones by 0.12 mm/s on average, of a range of 2.5, but none was in an alloy."}, "notes": ["The parameters are for atoms at rest. They are calculated with harder PAW data than usual. Velocities are for the γ ray of 73 keV.", "The isomer shift is against Ir metal, from the density at the nucleus by a straight line that is fitted to the measured shifts of 7 sites. So few sites make the known error itself unsure, and five of them are complex ions, which we calculated in salts of our own choice.", "The values leave out spin–orbit coupling.", "The remaining notes are on the crystal's structure and ground state.", "In our tests on compounds of Rh, Ir, Pd, Pt or Au with oxygen or a halogen, the gap in r²SCAN+rVV10 was typically 30 to 50% narrower than HSE06's, which may itself be too wide.", "With spin–orbit coupling a gap in r²SCAN+rVV10 is usually too narrow, so it needn't be nearer the real one than the gap without."], "values": {"sites": {"Ir": {"isomer_shift_mm_per_s": -1.98, "quadrupole_splitting_mm_per_s": 0}}}, "structure": {"cell": {"a": 9.962}, "sites": [["Na", "4a", 0, 0, 0], ["Tl", "8c", 0.25, 0.25, 0.25], ["Ir", "4b", 0.5, 0.5, 0.5], ["Cl", "24e", 0.2653, 0, 0]], "relaxed_in": "r²SCAN+rVV10", "starting_structure": "a calculated one from the Alexandria database"}, "ground_state": {"method": "r²SCAN+rVV10", "program": "dft", "energy_above_hull_meV_per_atom": 22, "magnetic_order": "none"}, "notes_on_the_results": {"notes": ["By Löwdin's projections, Ir's d orbitals hold 7.64 electrons. These counts move charge from anions to cations, so they compare only between sites with like neighbours, and to about 0.03 electron."]}, "run_times": {"this_property": ["r²SCAN+rVV10 single point with electric field gradients (10 atoms, 6×6×6 k-mesh, 800 eV cutoff): 62 s on 4 vCPUs (Intel Xeon).", "r²SCAN+rVV10 single point (10 atoms, 6×6×6 k-mesh): 22 s on 4 vCPUs (Intel Xeon).", "Together these used 5.6 vCPU-minutes."]}}